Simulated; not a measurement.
{"formula": "Cs2CdH4", "space_group": "Pnma", "property": "band gap", "method": {"name": "HSE06, without phonons or spin–orbit coupling, but for the values that name the coupling", "program": "dft", "known_error": "In our tests on crystals other than halides to which it gave 4 to 6 eV, HSE06 missed 14 measured band gaps by 0.4 eV on average, nearly always too narrow, and 28 edges of absorption by as much, either way."}, "notes": ["HSE06's band edges were sought on its k-mesh, at points where the ground state's bands lie at or near their edges, and where its own levels pointed to a narrower gap. So a place that symmetry doesn't fix is usually taken from those bands, and is only rough.", "Coordinates of k are in the reciprocal axes of the conventional cell."], "structure": {"cell": {"a": 8.782, "b": 6.522, "c": 11.495}, "sites": [["Cs", "4c", 0.0169, 0.25, 0.1887], ["Cs", "4c", 0.3369, 0.25, 0.9062], ["Cd", "4c", 0.2596, 0.25, 0.5825], ["H", "4c", 0.1935, 0.25, 0.4305], ["H", "4c", 0.4672, 0.25, 0.5937], ["H", "8d", 0.1826, 0.0198, 0.6526]], "relaxed_in": "r²SCAN", "starting_structure": "a calculated one from the Open Quantum Materials Database"}, "values": {"band_gap_eV": 4.77, "gap_type": "indirect", "valence_top_at": "near k = (0, 0.2, 0.33)", "conduction_bottom_at": "near k = (0, 0.39, 0)", "least_direct_gap_eV": 4.81, "least_direct_gap_at": "zone-boundary point k = (0, 0.5, 0.5)", "band_gap_with_spin_orbit_eV": 4.77}, "ground_state": {"method": "r²SCAN", "program": "dft", "energy_above_hull_meV_per_atom": 0, "band_gap_eV": 4.23, "magnetic_order": "none"}, "notes_on_the_results": {"notes": ["At their nearest, the two edges' k-points lie 0.26 Å⁻¹ apart.", "Spin–orbit coupling doesn't change the gap in r²SCAN on this structure, and so is taken not to change HSE06's."]}, "run_times": {"this_property": ["HSE06 single point with band energies (28 atoms, 12 k-points, bands at 11 k-points): 34 s on 32 vCPUs (Intel Xeon).", "r²SCAN+SOC single point with band energies (28 atoms, 18 k-points, with a search for the band edges over many further k-points): 32 s on 16 vCPUs (Intel Xeon).", "Together these used 27 vCPU-minutes.", "Of these, the runs added for a study of the band edges with spin–orbit coupling (methods run: r²SCAN+SOC) used 8.5 vCPU-minutes.", "A calculation may also rest on runs that weren't added for it."]}}